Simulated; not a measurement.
{"formula": "Ba8RhAg6", "space_group": "R-3", "property": "plasma frequency and Fermi velocity", "method": {"name": "r²SCAN", "program": "The DFT code and BoltzTraP2 26.3.1", "known_error": "In our tests on 28 metals, its plasma frequencies missed the measured ones by 13% in the median and were mostly too high, most of all in the magnets Fe and FeSn, at 1.7 and 2.6 times the measured."}, "notes": ["BoltzTraP2 interpolated the bands from 193 irreducible k-points. The sums over the Fermi surface are at 300 K, without spin–orbit coupling. The plasma frequency is Drude's, unscreened. All electrons are taken to have one mean free path λ, which isn't calculated. Correlations that make electrons heavier are left out."], "values": {"plasma_frequency_eV": 1.84, "rms_fermi_velocity_1e5_m_per_s": 2.8, "resistivity_times_mean_free_path_1e-16_ohm_m2": 43.0, "lowest_plasma_frequency_eV": 1.77, "highest_plasma_frequency_eV": 1.97, "resistivity_times_mean_free_path_along_best_axis_1e-16_ohm_m2": 38.4, "resistivity_times_mean_free_path_along_worst_axis_1e-16_ohm_m2": 45.7}, "structure": {"cell": {"a": 10.398, "c": 18.936}, "sites": [["Ba", "6c", 0, 0, 0.3413], ["Ba", "18f", 0.0178, 0.248, 0.0932], ["Rh", "3a", 0, 0, 0], ["Ag", "18f", 0.0087, 0.4157, 0.9392]], "relaxed_in": "r²SCAN", "starting_structure": "a calculated one from the Alexandria database"}, "ground_state": {"method": "r²SCAN", "program": "dft", "energy_above_hull_meV_per_atom": 55, "magnetic_order": "none"}, "notes_on_the_results": {"notes": ["The plasma frequency is 1.77 eV in the ab plane and 1.97 along c, with a root mean square of 1.84. On their own k-mesh, these sums have 0.65 states per eV and atom at the Fermi level.", "The resistivity times λ is 45.7 × 10⁻¹⁶ Ω m² in the ab plane and 38.4 along c, with a harmonic mean of 43.0."]}, "run_times": {"this_property": ["r²SCAN single point with band energies, 5 runs (15 atoms, 80 k-points): from 10 s (bands at 30 k-points) to 82 s (bands at 193 k-points) on 16 vCPUs, summing to 4.2 min.", "BoltzTraP2, band interpolation and Boltzmann transport, 3 runs (15 atoms, 7 bands): from 2 s (30 irreducible k-points) to 3 s (193 irreducible k-points) on 4 vCPUs (AMD EPYC), summing to 7 s.", "Together these used 67 vCPU-minutes."]}}